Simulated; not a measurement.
{"formula": "CaScNpO6", "space_group": "P-31c", "property": "orbital make-up of the electronic states", "method": {"name": "r²SCAN, with Löwdin's projections of the states", "program": "our DFT code", "known_error": "In our tests on 61 crystals, our DFT code and VASP agreed within 0.05 eV on a centre and 1 point on a share nine times in ten, but another choice of orbitals often changes a share by 10 to 60% of itself, and typically moves a centre by 0.1 eV, or by 0.3 for an early metal's d and 0.7 for a metal's p."}, "notes": ["Our DFT code projects the states on free atoms' orbitals, made orthogonal by Löwdin's method, and our own script averages over energy, so counts and shares are approximate.", "A shell's centre is the mean energy of the middle 80% of its filled states, over all its element's atoms, and its marks are the means around their 10% and 90% points. Its count includes its share of the bonds, so a formally empty shell has one too.", "What a shell has below the lowest energy that is counted, as in the 2s bands of N, O and F, is left out, so its count can be short.", "Energies are from the valence-band top, and states are counted down to −12 eV. A shell may have gaps between its marks, so its centre is a mean and needn't be a level. Weight in a distant band can pull a mark far out, and the centre too.", "In reality the 5f states of Np are much changed by spin–orbit coupling and by correlation, which are left out, so their figures are only a rough guide.", "The shares of the highest filled and the lowest empty state are means over any states that are degenerate with them. Those within 0.3 eV can differ, since a flatter band nearby can outweigh that state.", "The rest of the states lies in shells that aren't named, such as most elements' outer s, or in no orbital, as between the atoms. Most metals' empty p shells aren't projected on, so their neighbours' counts and shares take in part of that weight.", "The empty d shell of Ca is projected on for the shares, and not for the counts.", "The d shells of Ca, Sc and Np are wide enough to take in part of the neighbours' states, so their weight in the filled states can be too high.", "The remaining notes are on the crystal's structure and ground state.", "Where empty 5f levels set the gap, that in r²SCAN can be far narrower than a hybrid functional's, and we haven't tested it against measurement.", "With spin–orbit coupling a gap in r²SCAN is usually too narrow, so it needn't be nearer the real one than the gap without."], "structure": {"cell": {"a": 5.515, "c": 9.615}, "sites": [["Ca", "2b", 0, 0, 0], ["Sc", "2c", "1/3", "2/3", 0.25], ["Np", "2d", "2/3", "1/3", 0.25], ["O", "12i", 0.0126, 0.3678, 0.6402]], "relaxed_in": "r²SCAN", "starting_structure": "a calculated one from the Alexandria database"}, "values": {"filled_shells": {"Sc 3d": {"electrons_per_atom": 1.2, "centre_eV": -2.28, "lower_mark_eV": -3.6, "upper_mark_eV": -0.7}, "Np 6d": {"electrons_per_atom": 1.7, "centre_eV": -3.31, "lower_mark_eV": -3.8, "upper_mark_eV": -2.1}, "Np 5f": {"electrons_per_atom": 3.5, "centre_eV": -1.92, "lower_mark_eV": -3.0, "upper_mark_eV": -0.5}, "O 2p": {"electrons_per_atom": 4.7, "centre_eV": -2.01, "lower_mark_eV": -3.5, "upper_mark_eV": -0.4}}, "shares_within_0.3_eV_of_the_valence_band_top_percent": {"O 2p": 82, "Np 5f": 9, "Ca 3d": 1, "Sc 3d": 1, "the rest": 7}, "shares_within_0.3_eV_of_the_conduction_band_bottom_percent": {"Np 5f": 96, "O 2p": 3}, "shares_of_the_highest_filled_state_percent": {"O 2p": 91, "Np 5f": 4, "the rest": 5}, "shares_of_the_lowest_empty_state_percent": {"Np 5f": 99, "O 2p": 1}}, "ground_state": {"method": "r²SCAN", "program": "our DFT code", "energy_above_hull_meV_per_atom": 72, "magnetic_order": "none"}, "run_times": {"this_property": ["Our DFT code, r²SCAN single point with density of states, 2 runs (18 atoms, 108 k-points, 864-point k-mesh for the density of states): 31 to 35 s each on 16 vCPUs (Intel Xeon).", "Of these, the runs added for the analysis of the shells (methods run: r²SCAN) used 8.3 vCPU-minutes.", "Of these, the runs added for the analysis of the band edges (methods run: r²SCAN) used 9.3 vCPU-minutes.", "A calculation may also rest on runs that weren't added for it."]}}